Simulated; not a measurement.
{"step": "CH3O* → CH3* + O*", "face": "CoAl(110)", "about": "Part of a network of reactions for the thermal atomic layer deposition of CoAl on itself. The slab was cut from the crystal at rev-vdW-DF2's lattice (a = 2.839 Å), and is 6.2 Å thick, with its lowest 50% of atoms held and Al and Co outermost. It's the face that NiAl and RhAl have lowest in rev-vdW-DF2, and its surface energy is 5% above that of CoAl's own lowest, (210), at the middle of the film's range of chemical potentials. In rev-vdW-DF2's tests of this slab with Cl, CO and an adatom, a finer k-mesh than the energies' moved an energy of adsorption by up to 0.02 eV (0.8%), a wider cell (where the site was the same) by 0.006 eV (0.3%), and more held layers by 0.04 eV (1.9%), where the percentages are of those energies' mean size. The clean slab has no moment in rev-vdW-DF2, but r²SCAN+rVV10 has a magnetic state that is 41 meV an atom lower, which isn't used.", "method": "Plane-wave PAW DFT in our DFT code. rev-vdW-DF2 made the structures and vibrations, from starts that learned potentials proposed, and r²SCAN+rVV10, optB88-vdW and RPBE are single points on those structures. optB88-vdW is close kin to rev-vdW-DF2, so their agreement shows little, and RPBE has no dispersion, so it binds large fragments too weakly. A star marks what is adsorbed. Each fragment is alone in its cell on a clean face, where a film that grows is crowded and rough. Energies are electronic, with no zero-point energy unless they say so. The slab is Al32Co32, with its lowest 32 atoms held, in a cell of 0.91 nm² by 22.5 Å, with a dipole correction. Its k-mesh is 2×2 shifted for structures and 3×3 shifted for energies, which are extrapolated from a Gaussian smearing of 0.2 eV. Each energy had a search for lower electronic states. rev-vdW-DF2's also tested for a magnet, and the other methods have spin only where it found one. Wavenumbers are with the slab held still, so by the reduced mass the stretch of a bond to one of its atoms is too low, by up to about half where that atom is much the lighter. Reactants and products are each at their lowest found, and apart, from runs that aren't among those timed here. Atoms count as bonded within 1.22 times the sum of their covalent radii plus 0.1 Å, and hollows of different stacking aren't told apart.", "search": "The learned potential PET-MAD began 18 scans and 40 guesses with the bonds half made, and refined the lowest, which it also tried at 24 other places. Another learned potential climbed from 32 copies of the lowest tops. DFT tried 4 of the lowest paths, and a lower one may exist. Moves between sites and conformers are taken to be faster than the step. One calculator jumped between all these structures, which is the likely cause of any warning on its trajectory's energy.", "known_errors": ["Against 15 barriers of small molecules on Ru, Rh, Ir and NiAl, derived from measurements (three are those of functionals that match molecular beams, one of them RPBE), the mean absolute error was 0.41 eV (46% of the mean size) in rev-vdW-DF2, 0.50 (55%) in r²SCAN+rVV10, 0.35 (39%) in optB88-vdW and 0.16 (18%) in RPBE. On average rev-vdW-DF2 put the 7 from the gas 0.56 eV (77%) too low, the 5 splittings on the surface 0.29 eV (31%) too low and the 3 recombinations 0.28 eV (22%) too high. In rev-vdW-DF2, 29 differences between them of over 0.2 eV (0.87 on average) were 58% off, and 86% had the right sign. So rev-vdW-DF2 missed our pass mark (0.2 eV and 25%, with differences under 50% off and 85% right in sign). RPBE met it. Trends between faces are barely tested. No measured case had a halogen, a precursor or a large ligand, or was on Mo or a silicide.", "A random 162 steps were searched again on PET-MAD alone, about three times as hard and from another seed. In rev-vdW-DF2 its top was over 0.1 eV lower (about 14% of a typical barrier) in 24, and that much higher in 11. Only 10 of the lower ones were converged saddles that lead to the products, and those were at most 0.5 eV lower.", "As a test of the program alone, VASP made r²SCAN+rVV10 single points on the same structures for 1099 steps of smaller fragments without spin. Its barriers differed from our DFT code's by a mean 0.004 eV (0.6% of their mean size), and by at most 0.03."], "outcome": "The top is a saddle that was converged on DFT's forces, with a negative curvature along its mode. DFT relaxations from its two sides gave the structures before and after it. Those could stop at 0.05 eV/Å, so either may be a shelf and no true minimum.", "top_above_the_reactants_eV": {"rev-vdW-DF2": 1.43, "r²SCAN+rVV10": 1.59, "optB88-vdW": 1.44, "RPBE": 1.45, "range": "0.16 eV, 11% of their mean size (0.16 eV without RPBE)"}, "reaction_energy_eV": {"rev-vdW-DF2": -0.64, "r²SCAN+rVV10": -0.73, "optB88-vdW": -0.61, "RPBE": -0.53, "range": "0.20 eV, 32% of their mean size (0.12 eV without RPBE)", "signs": "agree"}, "rates": {"about": "By transition-state theory, at kT/h over the highest in free energy of the top and the two sides, with no tunnelling, diffusion or count of equivalent paths. Where two fragments meet, a constant is per site, and is to be multiplied by both coverages. The adsorbate's atoms vibrate harmonically on a rigid slab, with imaginary modes and those under 50 cm⁻¹ raised to that, which understates the entropy of what is loosely bound.", "°C": [200, 300, 400], "forward": {"rev-vdW-DF2_zero_point_change_to_the_top_eV": -0.11, "rev-vdW-DF2_prefactor_over_the_top_at_300_°C_per_s": "6.1e+12", "log10_rate_constant_per_s": {"rev-vdW-DF2": [-1.4, 1.2, 3.0], "r²SCAN+rVV10": [-3.1, -0.3, 1.7], "optB88-vdW": [-1.5, 1.1, 2.9], "RPBE": [-1.6, 0.9, 2.8], "range": [1.7, 1.5, 1.3], "range_without_RPBE": [1.7, 1.5, 1.3]}}, "backward": {"rev-vdW-DF2_zero_point_change_to_the_top_eV": 0.04, "rev-vdW-DF2_prefactor_over_the_top_at_300_°C_per_s": "1.6e+13", "log10_rate_constant_per_s": {"rev-vdW-DF2": [-9.2, -5.3, -2.5], "r²SCAN+rVV10": [-12.0, -7.6, -4.5], "optB88-vdW": [-9.0, -5.1, -2.4], "RPBE": [-8.4, -4.6, -1.9], "range": [3.6, 3.0, 2.6], "range_without_RPBE": [3.0, 2.5, 2.1]}}}, "in_rev-vdW-DF2": {"apart": {"CH3O*": "O to 1 Al and 2 Co", "CH3*": "C to 1 Al and 2 Co", "O*": "O to 2 Al and 1 Co"}, "along_the_path": {"before": {"eV_against_the_top_on_the_structures_mesh": -1.43, "parting_C1–O5_Å": 1.44, "bonded": "O to 1 Al and 2 Co"}, "top": {"eV_against_the_top_on_the_structures_mesh": 0.0, "parting_C1–O5_Å": 1.88, "bonded": "C to 1 Co; O to 1 Al and 2 Co"}, "after": {"eV_against_the_top_on_the_structures_mesh": -1.8, "parting_C1–O5_Å": 3.19, "bonded": "C to 1 Al and 2 Co; O to 1 Al and 2 Co"}}, "at_the_top": {"bonds_to_the_slab_Å": {"C1–Co(s)": [2.36], "O5–Al(s)": [1.82], "O5–Co(s)": [1.94, 1.98]}, "own_bonds_Å": {"C1–H2": 1.09, "C1–H3": 1.1, "C1–H4": 1.09}, "bader_charge_e": -0.95, "bader_charges_e": {"C1": 0.03, "H2": 0.06, "H3": 0.05, "H4": 0.06, "O5": -1.15}, "work_function_eV": {"clean": 5.0, "with_it": 4.54}, "d_band_centre_of_the_bonded_atoms_when_clean_eV": -0.72, "largest_move_of_a_slab_atom_Å": 0.24, "wavenumbers_cm-1": "605i 118 199 220 254 369 454 675 857 1124 1364 1379 2937 3074 3140", "structure_Å": "C1 0.00 0.00 2.34; H2 0.15 -0.98 2.79; H3 0.93 0.55 2.14; H4 -0.76 0.62 2.81; O5 -1.24 -0.67 1.09; Co(s) 0.25 0.00 -0.01; Al(s) -2.36 0.27 0.02; Co(s) -1.25 -2.16 -0.15"}}, "run_times": ["a search for a fragment's poses with the learned potential PET-MAD (69 atoms): 163 s on 16 vCPUs (AMD EPYC).", "a search for a step's saddles with the learned potential PET-MAD (69 atoms): 1,439 s on 16 vCPUs (AMD EPYC).", "rev-vdW-DF2 search for a saddle and its ends in our DFT code, with the learned potential PET-MAD choosing the steps, 2 runs (69 atoms): 405 to 1,904 s each on 16 vCPUs (AMD EPYC).", "rev-vdW-DF2 relaxation of a slab in our DFT code (64 atoms): 17 s on 16 vCPUs (AMD EPYC).", "rev-vdW-DF2 single point on a slab in our DFT code, with a search for lower electronic states, 3 runs (64 to 69 atoms): 11 to 287 s each on 16 vCPUs (AMD EPYC).", "r²SCAN+rVV10 single point on a slab in our DFT code, with a search for lower electronic states, 2 runs (64 to 69 atoms): 62 to 118 s each on 16 vCPUs (AMD EPYC).", "optB88-vdW single point on a slab in our DFT code, with a search for lower electronic states, 2 runs (64 to 69 atoms): 23 to 40 s each on 16 vCPUs (AMD EPYC).", "RPBE single point on a slab in our DFT code, with a search for lower electronic states, 2 runs (64 to 69 atoms): 15 to 32 s each on 16 vCPUs (AMD EPYC).", "searches for saddles and their ends with a learned potential, and not DFT (69 atoms): 20 s on one shared H100.", "rev-vdW-DF2 force constants of an adsorbate by finite differences in our DFT code (69 atoms): 423 s on 16 vCPUs (AMD EPYC)."]}